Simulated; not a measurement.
{"formula": "WSe6ICl6", "space_group": "P-1", "property": "magnetic ordering temperature, exchange couplings and magnons", "method": {"name": "r²SCAN+U+rVV10 (U = 3 eV on W) fit to collinear orders' energies, with a classical Monte Carlo", "program": "The DFT code and UppASD 6.0.2", "known_error": "On oxides and fluorides with a U it was mostly too low, and came within a quarter of the measured ordering temperature for 7 of 9 in our first test but only 1 of 11 in a second, where it gave 0.1 to 2 times the measured one, and it was far too high for a ferromagnetic iodide."}, "notes": ["These values belong to the calculated collinear order, which may well not be the real one, and another order would have others.", "The couplings are from the energies of collinear orders, with the relaxed crystal held. 12 runs were made, in cells of up to 28 atoms. The k-meshes have 12 to 18 points.", "The Curie–Weiss temperature is much rougher than an ordering temperature, and can have the wrong sign where couplings compete.", "With the same couplings, quantum spins S would have mean-field and Curie–Weiss temperatures (S + 1)/S times as large as these classical ones.", "With a U the couplings and magnons may still be too strong. Classical spins order too low, which can hide that in the temperature.", "The values leave out spin–orbit coupling.", "The remaining notes are on the crystal's structure and ground state.", "The magnetic orders were compared without spin–orbit coupling, which is strong on W, and can change which is lowest.", "r²SCAN+U+rVV10 can choose the wrong magnetic order, or give one to a crystal that really has none.", "A U can give moments to a compound with one d electron that really has none, as it does the metal SrVO₃, and VO₂, whose ions really pair."], "caution": "Some of these results are doubtful; see the notes after them.", "values": {"curie_temperature_K": null}, "structure": {"cell": {"a": 6.666, "b": 7.407, "c": 8.014, "alpha": 92.51, "beta": 98.06, "gamma": 95.83}, "sites": [["W", "1a", 0, 0, 0], ["Se", "2i", 0.3533, 0.7215, 0.6235], ["Se", "2i", 0.4366, 0.4822, 0.2274], ["Se", "2i", 0.4762, 0.2449, 0.62], ["I", "1g", 0, 0.5, 0.5], ["Cl", "2i", 0.0841, 0.0131, 0.2939], ["Cl", "2i", 0.1244, 0.7181, 0.983], ["Cl", "2i", 0.3237, 0.1439, 0.9735]], "relaxed_in": "r²SCAN+U+rVV10 (U = 3 eV on W)", "starting_structure": "a calculated one from the Materials Project"}, "ground_state": {"method": "r²SCAN+U+rVV10", "program": "dft", "energy_above_hull_meV_per_atom": 0, "magnetic_order": "ferromagnetic", "kind_of_order_is_decided_in_this_method": false}, "notes_on_the_results": {"notes": ["The fit is too poor for any of the figures below to be given as a value. Such a misfit comes from couplings of more than two spins, from orbitals that are filled differently in different orders, or from longer couplings than could be fitted.", "They are fitted to E = −Σ J e·e over pairs of unit vectors, so a positive J favours parallel spins. There are 3 couplings, out to 8.0 Å, which take in those of longer bonds. Of the couplings, 1 is too small to tell from none, and taken as none. The fit misses the energies by 0.02 meV per spin, where those energies span 0.25 meV per spin. The spins are W 1.0 μB, by the orders' net moments.", "The chief couplings in meV, each with the first atom's number of such neighbours: W–W +0.06 (2 at 7.41 Å), −0.06 (2 at 8.01 Å).", "All of one atom's couplings add up to: W +0.01 meV.", "Cooled in UppASD, the model ends in a spiral or canted state, 0.12 meV per spin below this order. That gain is 97.0% of the cooled state's energy. In that state the W–W pairs at 8.01 Å that are parallel in this order have a mean cosine of −1.00.", "In a classical Monte Carlo (UppASD) the cooled state orders at 0.40 K, against 0.95 K in mean field. That state isn't the collinear order that was calculated. In one direction its order has next to no stiffness, since its layers or chains are hardly coupled or since couplings cancel, and a lone layer or chain of such spins never quite orders. So the Monte Carlo's figure is only an estimate: the temperature at which the order spreads across the finite sample that was simulated, or across one of its layers. Whether and where the real crystal orders would depend on its anisotropy and on quantum fluctuations, which are left out. The Curie–Weiss temperature is +0.03 K.", "The remaining notes are on the crystal's structure and ground state.", "The magnetic order is undecided, since the lowest states are too close to rank with confidence.", "The gap depends on the order: in r²SCAN+U+rVV10 and on the same k-points, another state, with opposed spins and no net moment, has a gap that is 0.17 eV wider.", "The gap in r²SCAN+U+rVV10 may be too narrow, but a U on Mo or W can also open a gap in a crystal that is really a metal."]}, "run_times": {"this_property": ["r²SCAN+U+rVV10 single point, 12 runs (28 atoms, spin-polarised): from 15 s (12 k-points) to 30 s (18 k-points) on 16 vCPUs (AMD EPYC), summing to 4.2 min.", "UppASD, classical Heisenberg Monte Carlo temperature scan with the model's ground state (1 spin and 2 couplings per cell, supercells of some thousands of spins): 81 s on 16 vCPUs (AMD EPYC).", "Together these used 89 vCPU-minutes."]}}